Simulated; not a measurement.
{"formula": "K3(CO3)F", "space_group": "R-3c", "property": "point defect", "of": {"defect": "F vacancy"}, "method": {"name": "HSE06 supercell at one k-point, with the atoms held where r²SCAN left them after a search in PBEsol, and corrected for its size", "program": "VASP 6.6.1, with our DFT code for the band gap and the permittivities, and pydefect 0.10.1 for the correction", "known_error": "Seven anion vacancies' levels were 0.5 eV from measured ones on average."}, "notes": ["Charges from +1 to −1 were calculated, in a supercell of 64 atoms whose images lie 10.1 Å apart. There, at one mean-value k-point, away from Γ, VASP relaxed six defect structures with PBEsol, and then, with r²SCAN, the best at each charge that the defect held. A relaxation stops, often at its first step in the second functional, once it is predicted to gain under 4 meV more in the first or 8 meV in the second, and that gain is counted. One that runs out of steps may have up to 50 meV left. The size correction (after Kumagai and Oba) uses a static permittivity of 6.0 to 6.6 by axis.", "The remaining notes are on the crystal's structure and ground state.", "The gap in r²SCAN is typically 20 to 30% too narrow, by our tests."], "caution": "Some of these results are doubtful; see the notes after them.", "structure": {"cell": {"a": 7.421, "c": 16.106}, "sites": [["K", "18e", 0.4305, 0, 0.25], ["C", "6a", 0, 0, 0.25], ["O", "18e", 0.8254, 0, 0.25], ["F", "6b", 0, 0, 0]], "relaxed_in": "r²SCAN", "starting_structure": "a measured one from the Crystallography Open Database"}, "values": {"host_band_gap_eV": 5.87, "stable_charges": [1, 0, -1], "transition_levels": [{"charges": "+1/0", "above_valence_band_eV": 3.83, "below_conduction_band_eV": 2.04}, {"charges": "0/-1", "above_valence_band_eV": 5.81, "below_conduction_band_eV": 0.06}]}, "ground_state": {"method": "r²SCAN", "program": "our DFT code", "energy_above_hull_meV_per_atom": 3, "magnetic_order": "none"}, "notes_on_the_results": {"notes": ["VASP then ran HSE06 on three of the defect's structures and on the perfect cell, with the atoms held. Those are the states that were stable in r²SCAN or might become so, and the hybrid hasn't tested any other charge. The valence-band top is the perfect cell's highest level, moved by r²SCAN's step from its k-point to the true top, and the gap of 5.9 eV is HSE06's by our DFT code.", "As the Fermi level rises through the gap, the defect's charge goes from +1 to 0, then −1. (+1/0) lies 3.83 eV above the valence-band top and 2.04 eV below the conduction-band bottom. (0/−1) lies 5.81 eV above the valence-band top and 0.06 eV below the conduction-band bottom.", "Counting from the valence-band top, the study from r²SCAN's energies, in the same gap, has (+1/0) at 3.83 eV; (0/−1) at 5.77 eV.", "At a charge of +1, its 6 nearest K (at first 2.58 Å away) move about 0.05 Å outwards. At a charge of 0, with one unpaired electron and 92% of the atoms' spin on six K, its 6 nearest K (at first 2.58 Å away) move about 0.05 Å outwards. At a charge of −1, its 6 nearest K (at first 2.58 Å away) move about 0.05 Å outwards.", "The level (0/−1) lies so near the conduction-band bottom that the charge −1 may not be stable. In the study in r²SCAN, the last electron at a charge of −1 is bound hardly more deeply, if at all, than one that traps itself in the perfect crystal, which gains 1.15 eV with its self-interaction avoided. So it may belong or pass to the host, and that charge may not be stable. HSE06 often makes so wide a gap too narrow, by a few tenths of an eV or, in the widest, by over 2 eV, so levels may lie further from one edge or both than is given, and one just inside the true gap may be missed."]}, "run_times": {"this_property": ["Our DFT code, r²SCAN single point (16 atoms, 50 k-points): 9 s on 4 vCPUs (AMD EPYC).", "Our DFT code, HSE06 single point (16 atoms, 3×3×3 k-mesh): 16 s on 16 vCPUs (AMD EPYC).", "Our DFT code, r²SCAN single point with band energies (16 atoms, 80 k-points, bands at 4 k-points): 12 s on 4 vCPUs (AMD EPYC).", "Our DFT code, r²SCAN DFPT Γ-point phonons, permittivity and Born charges with their ground state (16 atoms, 50 k-points, further k-points of its own for the field's response): 29 s on 16 vCPUs (AMD EPYC).", "pydefect, finite-size charge corrections, 7 runs: 2 to 3 s each on 4 vCPUs (Intel Xeon), summing to 16 s.", "Its runs, timed or not, include those on the perfect crystal, and the semilocal search for the defect's structures."]}}